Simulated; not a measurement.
{"formula": "Mg14ZnAlO16", "space_group": "Pmmm", "property": "relaxed structure and formation energy", "method": {"name": "r²SCAN", "program": "dft", "known_error": "On oxides and halides in our tests, it missed measured formation enthalpies by 0.07 eV per atom and volumes by 1% on average. Its competing phases and elements may have used any of our builds. Put on one zero, their energies agreed within 0.13 meV per atom in nine of ten, but about one magnetic run in fifty ended in another state."}, "notes": ["A learned potential took the relaxation's first steps, and DFT finished it. No distortion of lower symmetry was looked for, except any that an order of spins or orbitals brings, so the crystal may be unstable against one.", "The hull is built from a list of measured and predicted phases of these elements, in the same method. Most of those were relaxed by a learned potential and then loosely by DFT, which in a few left the potential's cell as it was.", "A label such as Mg1 counts that element's sites, in the structure's order.", "The formation energy is relative to hcp Mg, hcp Zn, fcc Al and O₂ molecules.", "The relaxed crystal is itself among the listed phases, one from the Materials Project."], "caution": "Some of these results are doubtful; see the notes after them.", "structure": {"cell": {"a": 4.202, "b": 8.471, "c": 8.507}, "sites": [["Mg", "1a", 0, 0, 0], ["Mg", "1c", 0, 0, 0.5], ["Mg", "2o", 0.5, 0.2493, 0], ["Mg", "2p", 0.5, 0.2496, 0.5], ["Mg", "2s", 0.5, 0, 0.2488], ["Mg", "2t", 0.5, 0.5, 0.2483], ["Mg", "4u", 0, 0.25, 0.2472], ["Zn", "1e", 0, 0.5, 0], ["Al", "1g", 0, 0.5, 0.5], ["O", "1b", 0.5, 0, 0], ["O", "1d", 0.5, 0, 0.5], ["O", "1f", 0.5, 0.5, 0], ["O", "1h", 0.5, 0.5, 0.5], ["O", "2m", 0, 0.2344, 0], ["O", "2n", 0, 0.2628, 0.5], ["O", "2q", 0, 0, 0.257], ["O", "2r", 0, 0.5, 0.2854], ["O", "4v", 0.5, 0.2508, 0.2515]], "relaxed_in": "r²SCAN", "before_relaxation": {"source": "a calculated one from the Alexandria database", "space_group": "Pmmm", "cell": {"a": 4.256, "b": 8.571, "c": 8.607}, "sites": [["Mg", "1a", 0, 0, 0], ["Mg", "1c", 0, 0, 0.5], ["Mg", "2o", 0.5, 0.2494, 0], ["Mg", "2p", 0.5, 0.2498, 0.5], ["Mg", "2s", 0.5, 0, 0.2489], ["Mg", "2t", 0.5, 0.5, 0.2487], ["Mg", "4u", 0, 0.2501, 0.2475], ["Zn", "1e", 0, 0.5, 0], ["Al", "1g", 0, 0.5, 0.5], ["O", "1b", 0.5, 0, 0], ["O", "1d", 0.5, 0, 0.5], ["O", "1f", 0.5, 0.5, 0], ["O", "1h", 0.5, 0.5, 0.5], ["O", "2m", 0, 0.235, 0], ["O", "2n", 0, 0.2632, 0.5], ["O", "2q", 0, 0, 0.2572], ["O", "2r", 0, 0.5, 0.2856], ["O", "4v", 0.5, 0.2508, 0.2514]]}}, "values": {"formation_energy_eV_per_atom": -2.808, "energy_above_hull_meV_per_atom": 110, "cohesive_energy_eV_per_atom": 5.14, "band_gap_eV": 0.0, "states_at_fermi_level_per_eV_per_atom": 0.019, "unenhanced_sommerfeld_coefficient_mJ_per_K2_per_mol_of_atoms": 0.05, "density_g_per_cm3": 3.78, "volume_Å3_per_atom": 9.46, "magnetic_order": "none", "dimensions_of_bonding": 3, "is_polar": false, "nearest_neighbours_Å": {"Al–O": 1.83, "Mg–O": 1.99, "Zn–O": 2.1}, "neighbours": {"Mg1 and Mg4": "6 O at 1.99 to 2.19 Å [MgO₆ octahedron, uneven bonds, angles 87 to 93°]", "Mg2, Mg3, Mg5, Mg6 and Mg7": "6 O at 2.07 to 2.23 Å [MgO₆ octahedron, angles 78 to 102°]", "Zn": "6 O (2 at 2.10, 2 at 2.25 and 2 at 2.43 Å) [ZnO₆ octahedron, uneven bonds]", "Al": "6 O (2 at 1.83, 2 at 2.01 and 2 at 2.10 Å) [AlO₆ octahedron, uneven bonds]", "O1, O2, O7 and O9": "6 Mg at 2.07 to 2.19 Å", "O3": "2 Zn at 2.10 Å and 4 Mg (2 at 2.11 and 2 at 2.12 Å)", "O4": "2 Al at 2.10 Å and 4 Mg (2 at 2.12 and 2 at 2.14 Å)", "O5": "5 Mg (1 at 1.99 and 4 at 2.11 Å) and 1 Zn at 2.25 Å", "O6": "1 Al at 2.01 Å and 5 Mg (2 at 2.10, 2 at 2.15 and 1 at 2.23 Å)", "O8": "1 Al at 1.83 Å, 4 Mg (2 at 2.12 and 2 at 2.14 Å) and 1 Zn at 2.43 Å"}, "shortest_distances_of_other_pairs_Å": {"Mg–Mg": 2.97, "Mg–Zn": 2.98, "Mg–Al": 2.99}, "lowest_mixture_of_other_formulas": [{"formula": "MgO", "space_group": "Fm-3m", "share_of_atoms": 0.875, "formation_energy_eV_per_atom": -2.973, "structure_is_from": "the Materials Project"}, {"formula": "ZnAl2O4", "space_group": "Fd-3m", "share_of_atoms": 0.109, "formation_energy_eV_per_atom": -2.897, "structure_is_from": "the Materials Project"}, {"formula": "Zn", "share_of_atoms": 0.016}], "energy_above_that_mixture_meV_per_atom": 110}, "notes_on_the_results": {"notes": ["The states at the Fermi level are averaged over about 0.1 eV. The mesh of k-points doesn't resolve so few, so they and the Sommerfeld coefficient are only rough.", "Through its 6 O, each Mg shares edges with 8 to 12 Mg, 0 to 2 Zn and 0 to 2 Al, and corners with 4 to 6 Mg (Mg–O–Mg 163 to 180°), 0 to 2 Zn and 0 to 2 Al. Through its 6 O, Zn shares edges with 12 Mg, and corners with 2 Mg, 2 Zn (Zn–O–Zn 180°) and 2 Al. Through its 6 O, Al shares edges with 12 Mg, and corners with 2 Mg, 2 Zn and 2 Al (Al–O–Al 180°).", "Learned potentials relaxed some other structures of this formula and put them higher, and DFT didn't calculate them, so one may still be lower. The nearest is in space group P4/mmm, and is estimated to lie about 15 meV per atom higher.", "No lower state came from starting with parallel spins.", "Its Fermi level lies about 1.3 eV above a gap of about 3.8 eV, with 1 electron between them for every 32 atoms."]}, "run_times": {"relaxation_and_ground_state": ["The learned potential PET-MAD, first guess at the structure, which DFT may not use (32 atoms): 14 s on 4 vCPUs (AMD EPYC).", "r²SCAN single point, 2 runs (32 atoms): 10 s (72 k-points, light settings) and 16 s (32 k-points, spin-polarised) on 4 vCPUs (AMD EPYC).", "r²SCAN single point, 4 runs (32 atoms): from 10 s (72 k-points, spin-polarised, light settings) to 60 s (720 k-points, spin-polarised) on 16 vCPUs (AMD EPYC), summing to 1.9 min.", "r²SCAN relaxation (32 atoms, 160 k-points, 7 steps): 27 s on 16 vCPUs (AMD EPYC).", "r²SCAN single point with band energies (32 atoms, 160 k-points, bands at 158 k-points): 28 s on 16 vCPUs (AMD EPYC).", "Together these used 47 vCPU-minutes."]}}